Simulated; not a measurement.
{"formula": "Zn2Ge2As3P", "space_group": "C2", "property": "point defect", "of": {"defect": "Li on Zn's site"}, "method": {"name": "HSE06 supercell at one k-point, with the atoms held where r²SCAN left them after a search in PBEsol, and corrected for its size", "program": "VASP 6.6.1, with our DFT code for the band gap and the permittivities, and pydefect 0.10.1 for the correction", "known_error": "Only two deep acceptors' levels were checked, which were 0.06 and 0.13 eV deeper than measured."}, "notes": ["Charges from +1 to −1 were calculated, in a supercell of 48 atoms whose images lie 10.5 Å apart. There, at one mean-value k-point, away from Γ, VASP relaxed six defect structures with PBEsol, and then, with r²SCAN, the best at each charge that the defect held. A relaxation stops, often at its first step in the second functional, once it is predicted to gain under 4 meV more in the first or 8 meV in the second, and that gain is counted. One that runs out of steps may have up to 50 meV left. The size correction (after Kumagai and Oba) uses a static permittivity of 14.0 to 14.5 by axis.", "Only the nearest neighbours are listed, so longer bonds may be left out.", "A shallow level's depth isn't the hybrid's own, since the model takes its mass and permittivity from the study in r²SCAN."], "caution": "Some of these results are doubtful; see the notes after them.", "structure": {"cell": {"a": 12.393, "b": 5.625, "c": 5.605, "beta": 116.63}, "sites": [["Zn", "4c", 0.1208, 0, 0.8612], ["Ge", "4c", 0.1236, 0.4862, 0.3786], ["As", "2a", 0, 0.7392, 0], ["As", "4c", 0.2499, 0.2404, 0.2488], ["P", "2b", 0, 0.2484, 0.5]], "relaxed_in": "r²SCAN", "starting_structure": "a calculated one from the Open Quantum Materials Database"}, "values": {"host_band_gap_eV": 1.35, "stable_charges": [0, -1], "transition_levels": [{"charges": "0/-1", "above_valence_band_eV": 0.02, "below_conduction_band_eV": 1.33, "kind": "shallow acceptor"}]}, "ground_state": {"method": "r²SCAN", "program": "our DFT code", "energy_above_hull_meV_per_atom": 3, "magnetic_order": "none"}, "notes_on_the_results": {"notes": ["VASP then ran HSE06 on two of the defect's structures and on the perfect cell, with the atoms held. Those are the states that were stable in r²SCAN or might become so, and the hybrid hasn't tested any other charge. The valence-band top is the perfect cell's highest level, moved by r²SCAN's step from its k-point to the true top, and the gap of 1.4 eV is HSE06's by our DFT code.", "As the Fermi level rises through the gap, the defect's charge goes from 0 to −1. (0/−1) is shallow: no deeper state of its hole was found, and a hydrogen-like model with a calculated band mass of 0.24 free-electron masses binds it by roughly 0.016 eV. No positive state was found to be stable in the gap.", "Counting from the valence-band top, the study from r²SCAN's energies, in the same gap, has (0/−1) shallow, about 0.016 eV from the valence-band top by a hydrogen-like model.", "At a charge of −1, it has 1 P at 2.37 Å and 3 As at 2.44 Å, where Zn had 1 P at 2.36 Å and 3 As at 2.45 Å.", "In HSE06 some of the charge is in a band at a charge of 0, so that state is left out.", "These further numbers aren't settled. A state at a charge of 0 isn't counted, since some of the charge is in a band. If it is counted, then by HSE06's own states, at 0 and −1, (0/−1) lies 0.13 eV above the valence-band top. The energy of so spread a hole depends on the cell. At its one k-point, the perfect crystal's highest filled level lies 0.16 eV below the valence-band top, and the hole gains up to 0.12 eV by exchange with itself.", "The remaining notes are on the crystal's structure and ground state.", "At its size, the gap in r²SCAN is typically 20 to 40% too narrow, by our tests, and can be under half the real one."]}, "run_times": {"this_property": ["Our DFT code, r²SCAN single point (8 atoms, 48 k-points): 7 s on 4 vCPUs (AMD EPYC).", "Our DFT code, HSE06 single point with band energies (8 atoms, 5×5×5 k-mesh, bands at 3 k-points): 2.2 min on 16 vCPUs (AMD EPYC).", "Our DFT code, r²SCAN single point with band energies (8 atoms, 5×5×5 k-mesh, bands at 4 k-points): 10 s on 4 vCPUs (AMD EPYC).", "Our DFT code, r²SCAN DFPT Γ-point phonons, permittivity and Born charges with their ground state (8 atoms, 128 k-points, 432-point k-mesh for the density and further k-points of its own for the field's response): 2.5 min on 16 vCPUs (AMD EPYC).", "pydefect, finite-size charge corrections, 6 runs: 2 s each on 4 vCPUs (AMD EPYC), summing to 12 s.", "Its runs, timed or not, include those on the perfect crystal, and the semilocal search for the defect's structures."]}}